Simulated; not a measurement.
{"formula": "SrIn3Sn", "space_group": "Cmcm", "property": "electric field gradients and quadrupole couplings", "method": {"name": "r²SCAN", "program": "dft", "known_error": "In our tests on 74 crystals, 83 quadrupole couplings of various elements lay typically 10% from the measured ones, and within 25% four times in five, though small ones can be far off."}, "notes": ["The gradients are for atoms at rest. Vzz is the tensor's principal value of largest size. A coupling is the size of eQVzz/h, for the isotope's tabulated quadrupole moment Q (Stone, IAEA, INDC(NDS)-0833, 2021). A site's number counts its element's sites in the structure's order.", "Spin–orbit coupling is left out, which can move the gradients at and beside In and Sn. In our tests it moved some heavy elements' by next to nothing, and Bi's in Bi₂Se₃ by over half.", "The remaining notes are on the crystal's structure and ground state.", "r²SCAN puts grey tin, the reference for Sn, about 0.1 eV per atom too far below white tin, the metal (against the real difference in Mehl et al., arXiv:2010.07168). So a metal's formation energy can be about 0.1 eV too high for each Sn atom, as our fit to measured intermetallics also finds, with a wide scatter. That changes its energy above the hull only where elemental Sn is a competing phase."], "caution": "Some of these results are doubtful; see the notes after them.", "values": {"sites": {"Sr": {"Vzz_1e21_V_per_m2": -0.7, "asymmetry": 0.34, "isotope": "87Sr", "quadrupole_coupling_size_MHz": 5.14, "highest_NQR_line_MHz": 0.849}, "In1": {"Vzz_1e21_V_per_m2": -1.32, "asymmetry": 0.88, "Vzz_axis": "along b (towards a neighbouring Sn)", "isotope": "115In", "quadrupole_coupling_size_MHz": 24.6, "highest_NQR_line_MHz": 3.83}, "In2": {"Vzz_1e21_V_per_m2": -8.09, "asymmetry": 0.2, "Vzz_axis": "at 49° to its shortest bond (to In)", "isotope": "115In", "quadrupole_coupling_size_MHz": 151, "highest_NQR_line_MHz": 25.1}, "Sn": {"Vzz_1e21_V_per_m2": 4.33, "asymmetry": 0.36}}}, "structure": {"cell": {"a": 7.328, "b": 11.528, "c": 7.164}, "sites": [["Sr", "4c", 0, 0.2364, 0.25], ["In", "4c", 0, 0.6346, 0.25], ["In", "8e", 0.2636, 0, 0], ["Sn", "4c", 0, 0.8784, 0.25]], "relaxed_in": "r²SCAN", "starting_structure": "a calculated one from the Alexandria database"}, "ground_state": {"method": "r²SCAN", "program": "dft", "energy_above_hull_meV_per_atom": 46, "magnetic_order": "none"}, "notes_on_the_results": {"notes": ["By Löwdin's projections, In1's p orbital along the axis of Vzz holds 0.72 electrons, and the two across it 0.76 each on average; In2's p orbital along the axis of Vzz holds 0.77 electrons, and the two across it 0.59 each on average. These counts move charge from anions to cations, so they compare only between sites with like neighbours, and to about 0.03 electron. In our tests an imbalance of under 0.2 electron followed the gradient poorly.", "At Sr and Sn, a coarser mesh of k-points may change the gradient by up to a quarter, or by 0.04 × 10²¹ V/m² where it is small.", "Where the asymmetry is near 1, Vzz's sign and axis say little."]}, "run_times": {"this_property": ["r²SCAN single point with electric field gradients, 2 runs (10 atoms): 14 s (700 k-points) and 24 s (1,440 k-points) on 16 vCPUs (AMD EPYC).", "r²SCAN single point (10 atoms, 300 k-points): 37 s on 4 vCPUs (AMD EPYC).", "Together these used 13 vCPU-minutes."]}}